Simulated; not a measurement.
{"formula": "RhSbS3", "space_group": "Pnma", "property": "point defect", "of": {"defect": "Sn on Sb's site"}, "method": {"name": "HSE06 supercell at one k-point, with the atoms held where r²SCAN left them after a search in PBEsol, and corrected for its size", "program": "VASP 6.6.1, with our DFT code for the band gap and the permittivities, our DFT code for the step to the valence-band top, and pydefect 0.10.1 for the correction", "known_error": "Twenty donors' levels were 0.13 eV from measured ones on average, but the eight deeper than 0.1 eV were 0.3 off and the worst 1.2. Any check of this hybrid's levels against measurement, here or in the notes, used r²SCAN's step from the supercell's highest filled level to the valence-band top. None was repeated with the hybrid's own step, which is used here. That step is calculated in our DFT code, and is taken to be the same in VASP."}, "notes": ["Charges from +1 to −1 were calculated, in a supercell of 60 atoms whose images lie 9.5 Å apart. There, at one mean-value k-point, away from Γ, VASP relaxed eight defect structures with PBEsol, and then, with r²SCAN, the best at each charge that the defect held. A relaxation stops, often at its first step in the second functional, once it is predicted to gain under 4 meV more in the first or 8 meV in the second, and that gain is counted. One that runs out of steps may have up to 50 meV left. The size correction (after Kumagai and Oba) uses a static permittivity of 17 to 46 by axis.", "This method has missed carriers that trap themselves on low-spin Co in its oxides, so it may miss one on Rh here, and a level near a band edge may in truth be deeper.", "Only the nearest neighbours are listed, so longer bonds may be left out."], "caution": "Some of these results are doubtful; see the notes after them.", "structure": {"cell": {"a": 8.754, "b": 3.666, "c": 12.498}, "sites": [["Rh", "4c", 0.1637, 0.25, 0.048], ["Sb", "4c", 0.0108, 0.25, 0.6697], ["S", "4c", 0.1745, 0.25, 0.4948], ["S", "4c", 0.2989, 0.25, 0.2109], ["S", "4c", 0.4952, 0.25, 0.6014]], "relaxed_in": "r²SCAN", "starting_structure": "a calculated one from the Alexandria database"}, "values": {"host_band_gap_eV": 1.24, "stable_charges": [0, -1], "transition_levels": [{"charges": "0/-1", "above_valence_band_eV": null, "below_conduction_band_eV": null}]}, "ground_state": {"method": "r²SCAN", "program": "our DFT code", "energy_above_hull_meV_per_atom": 12, "magnetic_order": "none"}, "notes_on_the_results": {"notes": ["VASP then ran HSE06 on three of the defect's structures and on the perfect cell, with the atoms held. Those are the states that were stable in r²SCAN or might become so, and the hybrid hasn't tested any other charge. The valence-band top is the perfect cell's highest level, moved by HSE06's own step from its k-point to the true top, and the gap of 1.2 eV is HSE06's by our DFT code. These values leave out spin–orbit coupling, which hardly changes the ground state's gap. The step from the perfect cell's highest filled level to the valence-band top is 0.38 eV, by two HSE06 runs in our DFT code on r²SCAN's structures: the perfect supercell at its one k-point, and the crystal's own cell on a k-mesh. Having only one k-point shifts that level, usually downwards through the exact exchange, and counting the step from it cancels that error.", "A carrier that is widely spread in r²SCAN isn't shown to be localised in the hybrid. In so small a cell its exchange with itself and the size correction then make its level too deep, so that isn't settled. In our tests such acceptors came out 0.15 to 0.35 eV deeper than measured.", "As the Fermi level rises through the gap, the defect's charge goes from 0 to −1. (0/−1) isn't settled, and came out 0.24 eV above the valence-band top and 1.01 eV below the conduction-band bottom. No positive state was found to be stable in the gap (though the crossing (+1/0) lies only 0.07 eV inside the valence band).", "Counting from the valence-band top, the study from r²SCAN's energies, in the same gap, has (0/−1) at 0.04 eV. Not all of that study's levels are settled.", "At a charge of −1, it has 6 S at 2.64 to 3.19 Å, where Sb had 6 S at 2.53 to 3.20 Å. At a charge of 0, with one unpaired electron and 36% of the atoms' spin on one Sn and one S, it has 4 S at 2.58 to 2.86 Å, where Sb had 4 S at 2.53 to 2.86 Å.", "The remaining notes are on the crystal's structure and ground state.", "Without spin–orbit coupling, a narrow gap in r²SCAN of a compound of Sb, Te, Hg or Tl can be too wide as well as too narrow."]}, "run_times": {"this_property": ["Our DFT code, r²SCAN single point (20 atoms, 30 k-points): 11 s on 4 vCPUs (Intel Xeon).", "Our DFT code, HSE06 single point with band energies (20 atoms, 48 k-points, bands at 6 k-points): 90 s on 32 vCPUs (AMD EPYC).", "Our DFT code, HSE06 single point (20 atoms, 48 k-points): 70 s on 32 vCPUs (AMD EPYC).", "Our DFT code, r²SCAN single point with band energies (20 atoms, 48 k-points, bands at 4 k-points): 37 s on 4 vCPUs (Intel Xeon).", "Our DFT code, r²SCAN DFPT Γ-point phonons, permittivity and Born charges with their ground state (20 atoms, 60 k-points, further k-points of its own for the field's response): 1.9 min on 16 vCPUs (AMD EPYC).", "pydefect, finite-size charge corrections, 10 runs: 2 to 3 s each on 4 vCPUs, summing to 21 s.", "Our DFT code, HSE06 single point of the perfect supercell for the step to the valence-band top (60 atoms, 1 k-point): 20 s on 16 vCPUs (Intel Xeon).", "Our DFT code, HSE06 single point with band edges for the step to the valence-band top (20 atoms, 42 k-points): 36 s on 16 vCPUs (Intel Xeon).", "Its runs, timed or not, include those on the perfect crystal, and the semilocal search for the defect's structures."]}}